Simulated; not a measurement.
{"formula": "K2CeS3", "space_group": "C2/m", "property": "spin–orbit splittings at the band edges", "method": {"name": "r²SCAN with spin–orbit coupling", "program": "dft", "known_error": "In our tests on 11 semiconductors with no atom heavier than tellurium, r²SCAN's split-off energies were typically 5% under the measured ones (in Carrier and Wei, arXiv:cond-mat/0403409), while its gaps are usually too narrow, and its spin splittings have had only one test against measurement (Sakano et al., arXiv:1205.3005)."}, "notes": ["The bands, and so the gap, were made self-consistent with spin–orbit coupling, with no atom moved.", "The crystal has an inversion, which with time reversal keeps every level twofold, so no band's spins are split.", "Coordinates of k are in the reciprocal axes of the conventional cell.", "The remaining notes are on the crystal's structure and ground state.", "r²SCAN leaves the 4f electron of trivalent Ce at the Fermi level, which can make an insulator a metal. A partly filled 4f shell has several states in r²SCAN, and a calculation can end in one that is up to 0.1 eV per atom above the lowest.", "The gap in r²SCAN+rVV10 is typically 20 to 30% too narrow, by our tests."], "caution": "Some of these results are doubtful; see the notes after them.", "values": {"r²SCAN_gap_without_the_coupling_eV": 1.51, "r²SCAN_gap_with_the_coupling_eV": 1.43, "valence_top_at": "Γ", "conduction_bottom_at": "near k = (0, 0.08, 0.5)", "valence_spin_splitting_meV": 0, "valence_spin_splitting_coefficient_α_eV_Å": 0, "conduction_spin_splitting_meV": 0, "conduction_spin_splitting_coefficient_α_eV_Å": 0}, "structure": {"cell": {"a": 7.294, "b": 12.611, "c": 7.623, "beta": 108.77}, "sites": [["K", "2a", 0, 0, 0], ["K", "2d", 0, 0.5, 0.5], ["K", "4g", 0, 0.3452, 0], ["Ce", "4h", 0, 0.1677, 0.5], ["S", "4i", 0.1991, 0, 0.7067], ["S", "8j", 0.2426, 0.1862, 0.29]], "relaxed_in": "r²SCAN+rVV10", "starting_structure": "a calculated one from the Alexandria database"}, "ground_state": {"method": "r²SCAN+rVV10", "program": "dft", "energy_above_hull_meV_per_atom": 0, "magnetic_order": "none"}, "notes_on_the_results": {"notes": ["Without the coupling, the valence edge at Γ has three levels within 114 meV. With it, the second pair of levels there lies 87 meV lower than the first, and the third 141 meV lower. The closest fit to one threefold level has a split-off energy of 65 meV. That doesn't count as a value, since without the coupling another level lies only 179 meV beyond them, and may be among those pairs.", "Without the coupling, the conduction edge isn't a threefold level that lies clear of the other bands, so it gets no split-off energy.", "The remaining notes are on the crystal's structure and ground state.", "Its Ce comes out tetravalent, with no moment, which is doubtful in a compound without N, O, F or Cl: in our tests Ce was trivalent in all 30 such compounds that had a gap and a measured structure, though most of their formulas ask for that. So the real crystal, if it exists, may have moments on Ce, and then a narrower gap or none, whatever the method's usual error."]}, "run_times": {"this_property": ["r²SCAN single point, 2 runs (12 atoms): 11 s (30 k-points) and 30 s (5×5×5 k-mesh) on 4 vCPUs (Intel Xeon).", "r²SCAN single point with band energies (12 atoms, 30 k-points, bands at 76 k-points): 12 s on 16 vCPUs (Intel Xeon).", "r²SCAN single point with band energies (12 atoms, 30 k-points, bands at 30 k-points): 13 s on 4 vCPUs (Intel Xeon).", "r²SCAN+SOC single point with band energies (12 atoms, 30 k-points, with a search for the band edges over many further k-points): 9 s on 16 vCPUs (AMD EPYC).", "Together these used 9.2 vCPU-minutes."]}}